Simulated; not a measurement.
{"formula": "K2Ag2TiTe4", "space_group": "C222", "property": "orbital make-up of the electronic states", "method": {"name": "r²SCAN+rVV10, with Löwdin's projections of the states", "program": "our DFT code", "known_error": "In our tests on 61 crystals, our DFT code and VASP agreed within 0.05 eV on a centre and 1 point on a share nine times in ten, but another choice of orbitals often changes a share by 10 to 60% of itself, and typically moves a centre by 0.1 eV, or by 0.3 for an early metal's d and 0.7 for a metal's p."}, "notes": ["Our DFT code projects the states on free atoms' orbitals, made orthogonal by Löwdin's method, and our own script averages over energy, so counts and shares are approximate.", "A shell's centre is the mean energy of the middle 80% of its filled states, over all its element's atoms, and its marks are the means around their 10% and 90% points. Its count includes its share of the bonds, so a formally empty shell has one too.", "Energies are from the valence-band top, and states are counted down to −12 eV, or −17 for K 3p, Ti 3d, Te 5s and Te 5p. A shell may have gaps between its marks, so its centre is a mean and needn't be a level. Weight in a distant band can pull a mark far out, and the centre too.", "The shares of the highest filled and the lowest empty state are means over any states that are degenerate with them. Those within 0.3 eV can differ, since a flatter band nearby can outweigh that state.", "The rest of the states lies in shells that aren't named, such as most elements' outer s, or in no orbital, as between the atoms. Most metals' empty p shells aren't projected on, so their neighbours' counts and shares take in part of that weight.", "These states are calculated without spin–orbit coupling, which would split Te 5p.", "The remaining notes are on the crystal's structure and ground state.", "r²SCAN+rVV10 puts Cu's and Ag's filled d levels too high, so such a compound's gap is typically 0.6 to 1.1 eV too narrow, and can close."], "values": {"filled_shells": {"K 3p": {"electrons_per_atom": 6.0, "centre_eV": -14.52, "lower_mark_eV": -14.6, "upper_mark_eV": -14.5}, "Ag 4d": {"electrons_per_atom": 9.9, "centre_eV": -4.33, "lower_mark_eV": -4.9, "upper_mark_eV": -2.5}, "Ti 3d": {"electrons_per_atom": 2.8, "centre_eV": -1.92, "lower_mark_eV": -5.0, "upper_mark_eV": -0.9}, "Te 5s": {"electrons_per_atom": 1.8, "centre_eV": -10.96, "lower_mark_eV": -11.3, "upper_mark_eV": -8.7}, "Te 5p": {"electrons_per_atom": 4.8, "centre_eV": -2.34, "lower_mark_eV": -4.6, "upper_mark_eV": -0.7}}, "shares_within_0.3_eV_of_the_valence_band_top_percent": {"Te 5p": 83, "Ag 4d": 11, "Ti 3d": 3, "the rest": 3}, "shares_within_0.3_eV_of_the_conduction_band_bottom_percent": {"Ti 3d": 70, "Te 5p": 16, "Te 5s": 2, "Ag 4d": 1, "the rest": 11}, "shares_of_the_highest_filled_state_percent": {"Te 5p": 90, "Ag 4d": 7, "the rest": 2}, "shares_of_the_lowest_empty_state_percent": {"Ti 3d": 70, "Te 5p": 14, "Te 5s": 1, "the rest": 15}}, "structure": {"cell": {"a": 6.351, "b": 14.347, "c": 6.325}, "sites": [["K", "4k", 0.25, 0.25, 0.2555], ["Ag", "2a", 0, 0, 0], ["Ag", "2c", 0.5, 0, 0.5], ["Ti", "2b", 0, 0.5, 0], ["Te", "8l", 0.2341, 0.3874, 0.7661]], "relaxed_in": "r²SCAN+rVV10", "starting_structure": "a calculated one, made by putting other elements into a structure from the Materials Project or the Crystallography Open Database and relaxing it with the learned potential PET-OMat"}, "ground_state": {"method": "r²SCAN+rVV10", "program": "our DFT code", "energy_above_hull_meV_per_atom": 0, "magnetic_order": "none"}, "notes_on_the_results": {"notes": ["The highest energy at which K 3p holds most of the states is −14.48 eV, and the next band begins 2.85 eV above that."]}, "run_times": {"this_property": ["Our DFT code, r²SCAN+rVV10 single point with density of states (9 atoms, 100 k-points, 900-point k-mesh for the density of states): 35 s on 16 vCPUs (AMD EPYC)."]}}